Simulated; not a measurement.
{"formula": "CaMgSi2O6", "space_group": "C2/c", "property": "the elastic constants, and the bulk, shear and Young's moduli", "method": {"name": "small strains, starting from the crystal as relaxed in revPBE+D3", "program": "our DFT code", "run_in": "revPBE+D3", "as_run": ["Our DFT code strained the relaxed crystal, in revPBE+D3."], "in_general": "The cell is strained slightly along each independent direction, its atoms are relaxed, and the elastic constants are read from the stresses, in the ground state's own method and magnetic order. The moduli are Hill's means for a dense polycrystal at 0 K. They say how a perfect crystal gives at first, and nothing of when it yields or breaks. Our DFT code, VASP or ABINIT gives the forces and stresses, and our own scripts fit the constants to them. Outside our DFT code they also relax the atoms, and they correct VASP's stress for its cutoff."}, "notes": ["Our DFT code strained the relaxed crystal, in revPBE+D3."], "values": {"bulk_modulus_in_GPa": 112, "shear_modulus_in_GPa": 71, "Young's_modulus_in_GPa": 175}, "structure": {"cell": {"a": 9.772, "b": 8.908, "c": 5.263, "beta": 105.64}, "sites": [["Ca", "4e", 0, 0.1978, 0.25], ["Mg", "4e", 0, 0.5914, 0.25], ["Si", "8f", 0.2138, 0.0944, 0.7702], ["O", "8f", 0.115, 0.4116, 0.1424], ["O", "8f", 0.1389, 0.2521, 0.6766], ["O", "8f", 0.1481, 0.0208, 0.0075]], "relaxed_in": "revPBE+D3", "starting_structure": "a measured one from the Crystallography Open Database"}, "notes_on_the_results": {"notes": ["Elastic constants in GPa (atoms relaxed under strains of about 1%, x along a and y in the plane of a and b): C₁₁ = 211, C₁₂ = 74.1, C₁₃ = 58.1, C₂₂ = 172, C₂₃ = 60.3, C₃₃ = 259, C₄₄ = 78.8, C₅₅ = 56.8, C₆₆ = 76.5, C₁₅ = 16.7, C₂₅ = 8.3, C₃₅ = 19.5, C₄₆ = 3.4.", "A polycrystal, by Hill's mean: bulk modulus 112 GPa, shear modulus 70.6 GPa, Young's modulus 175 GPa, Poisson's ratio 0.24."]}, "run_times": {"this_calculation": ["Our DFT code, revPBE+D3 relaxation in a fixed cell for the elastic constants, 9 runs (20 atoms, 90 k-points): from 6 s (3 steps) to 34 s (6 steps) on 16 vCPUs, summing to 2.5 min."]}}